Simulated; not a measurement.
{"formula": "MnPt2Ag", "space_group": "P4/mmm", "property": "altermagnetism and spin splitting", "method": {"name": "r²SCAN", "program": "dft", "known_error": "Its classing of a given order agreed with a second analysis for all 137 antiferromagnets in our tests, so it is as sure as the calculated order and structure."}, "notes": ["These values belong to the calculated collinear order, which may well not be the real one, and another order would have others.", "The values leave out spin–orbit coupling.", "The remaining notes are on the crystal's structure and ground state.", "r²SCAN can give a metal moments that are too large, or that the real one lacks, and can choose the wrong order."], "caution": "The crystal's structure or ground state is in some doubt; see the notes after the results.", "values": {"is_altermagnet": false, "largest_spin_moment_within_a_sphere_μB": 3.96}, "structure": {"cell": {"a": 2.823, "c": 7.753}, "sites": [["Mn", "1a", 0, 0, 0], ["Pt", "2h", 0.5, 0.5, 0.2299], ["Ag", "1b", 0, 0, 0.5]], "relaxed_in": "r²SCAN", "starting_structure": "a calculated one from the Alexandria database"}, "ground_state": {"method": "r²SCAN", "program": "dft", "energy_above_hull_meV_per_atom": 41, "magnetic_order": "antiferromagnetic"}, "notes_on_the_results": {"notes": ["In the calculated order, spins are opposed in 3/4 of the Mn–Mn pairs at 2.82 Å and in half at 3.99 Å. The real crystal's pattern can be another.", "It isn't an altermagnet, since a translation takes one spin's atoms to the other's, which makes the two spins' bands the same at every k-point. None of the orders that were searched is one.", "The remaining notes are on the crystal's structure and ground state.", "A non-collinear magnetic order, of which none was calculated, is likely to be lower.", "In its magnetic order, a distortion shifts atoms by up to 0.03 Å, which is averaged out in the structure that is given."]}}